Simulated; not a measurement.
{"formula": "RbMnBr3", "space_group": "P6_3cm", "property": "refractive index and optical absorption", "method": {"name": "r²SCAN+U+rVV10 by independent particles, moved to HSE06's gap, without excitons, local fields, phonons or spin–orbit coupling", "program": "dft", "known_error": "We have no test on magnets, and in our tests on 54 other crystals with direct gaps over 1.2 eV, it missed the refractive index measured below the gap by 3% on average."}, "notes": ["In a magnet one shift for all transitions is crude, and those within an ion's own shell, which colour many such crystals, are missing.", "The onsets share the error of HSE06's gap. We have no test on such salts of divalent manganese, and in our tests on ten ionic halides without moments, to which it gave 4 to 6 eV, HSE06 was 1.1 to 2.6 eV narrower than the measured band gap.", "The remaining notes are on the crystal's structure and ground state.", "In our tests on five chlorides and bromides, the gap in r²SCAN with a U was up to 1.5 eV too narrow.", "r²SCAN+U+rVV10 can choose the wrong magnetic order, or give one to a crystal that really has none."], "values": {"refractive_index_at_long_wavelengths": 1.82, "electronic_permittivity": 3.32, "refractive_index_at_589_nm": 1.86, "refractive_index_at_589_nm_by_polarisation": {"across c": 1.85, "along c": 1.88}, "birefringence_at_long_wavelengths": 0.021, "birefringence_at_589_nm": 0.022, "abbe_number": 30, "onset_of_direct_absorption_at_1_per_μm_eV": 4.79, "onset_above_band_gap_eV": 0.05, "onset_of_direct_absorption_at_10_per_μm_eV": 4.95, "direct_absorption_at_589_nm_per_μm": 0, "efficiency_of_an_ideal_solar_cell_0.5_μm_thick_by_direct_absorption_percent": 0.0}, "structure": {"cell": {"a": 12.806, "c": 6.483}, "sites": [["Rb", "6c", 0.3354, 0, 0], ["Mn", "2a", 0, 0, 0.1787], ["Mn", "4b", "1/3", "2/3", 0.2949], ["Br", "6c", 0.1668, 0, 0.4264], ["Br", "12d", 0.1673, 0.499, 0.5464]], "relaxed_in": "r²SCAN+U+rVV10 (U = 1.7 eV on Mn)", "starting_structure": "a calculated one from the Open Quantum Materials Database"}, "ground_state": {"method": "r²SCAN+U+rVV10", "program": "dft", "energy_above_hull_meV_per_atom": 0, "magnetic_order": "antiferromagnetic"}, "notes_on_the_results": {"notes": ["Every transition is moved up by 0.64 eV, which makes the least direct gap 4.74 eV, as in HSE06. That is also its band gap.", "The transition across r²SCAN+U+rVV10's least direct gap, at Γ, is weak: its Kane energy 2|p|²/m is 0.02 eV, as a mean over polarisations (0.03 across c and 0.00 along c). That is summed over the 2 transitions within about 0.03 eV of the lowest. The first transition at that point whose mean Kane energy is 1 eV or more lies 0.77 eV higher.", "Some polarisation reaches 1 per μm at 4.78 eV, and at 4.92 eV all of them do, a spread of 0.14 eV. By axis, it is first reached at 4.78 eV across c and 4.92 eV along c.", "Up to 12 eV, the mean ε₂, smoothed by 0.1 eV, has peaks of 0.89 at 5.0 eV, 2.4 at 5.8 eV and 5.0 at 9.1 eV."]}, "run_times": {"this_property": ["HSE06 single point with band energies (30 atoms, 12 k-points, bands at 2 k-points, spin-polarised): 83 s on 32 vCPUs (AMD EPYC).", "r²SCAN+U+rVV10 single point with independent-particle optics (30 atoms, 54 k-points, 325 bands, k·p interpolation between the k-points, spin-polarised): 4.8 min on 16 vCPUs (AMD EPYC).", "r²SCAN+U+rVV10 single point with independent-particle optics (30 atoms, 54 k-points, 1 k-point for the optics, 107 empty bands, spin-polarised): 3.5 min on 16 vCPUs (Intel Xeon).", "Together these used 3.0 vCPU-hours."]}}